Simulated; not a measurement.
{"title": "HCl breaking the last Zr–O back bond of (*O)ZrF₃, on α-cristobalite SiO₂(101) with 4.9 single silanols per nm² (after 2 HF)", "sort": "cleavage of the last back bond", "process": "chemical etching, by neutral molecules or atoms in a vacuum, with no ions, light or solvent", "equation": "(*O)ZrF₃ + HCl(g) → *OH + ZrClF₃(g)", "notation": "A star marks an atom that is bound to the rest of the solid, a dot a dangling bond, and (g) one molecule or atom in the gas.", "surface": "α-cristobalite SiO₂(101) with 4.9 single silanols per nm². Zr took the place of the reacting Si atom. On the reacting Zr atom, F took the place of OH. The surface had already been through (*O)₃ZrF + HF(g) → (*O)₂ZrF₂···*OH. Then came (*O)₂ZrF₂ + HF(g) → (*O)ZrF₃···*OH. Each earlier step gave the lowest such product that a search found, whatever its barrier. The reacting atom also has a dative bond to *OH, which the step's equation leaves out. The reacting atom also has a dative bond to *OH, which the step's equation leaves out.", "molecules": ["HCl, hydrogen chloride"], "series": [{"series": "A molecule breaks one of a surface atom's bonds (the proton's relay: none; the surface: α-cristobalite SiO₂(101) with 4.9 single silanols per nm²; the site: 1; the bond: to *O (a back bond); the atom's end groups: F₃; the atom's bonds to the solid: 1; the earlier steps: 2 × HF; the reacting element: Zr)", "what_changes": "the etchant", "here": "HCl"}, {"series": "A molecule breaks one of a surface atom's bonds (the etchant: HCl; the proton's relay: none; the surface: α-cristobalite SiO₂(101) with 4.9 single silanols per nm²; the site: 1; the bond: to *O (a back bond); the atom's end groups: F₃; the atom's bonds to the solid: 1; the earlier steps: 2 × HF)", "what_changes": "the reacting element", "here": "Zr"}, {"series": "A molecule breaks one of a surface atom's bonds (the etchant: HCl; the proton's relay: none; the surface: α-cristobalite SiO₂(101) with 4.9 single silanols per nm²; the site: 1; the atom's end groups at first: F; the reacting element: Zr; the kind of bond: one to the solid; the earlier steps' gas: HF)", "what_changes": "the number of earlier steps on that atom", "here": "2, (*O)ZrF₃, bond to *O (a back bond)"}], "method": {"slab": "The slab was cut from the bulk crystal, with two sheets of tetrahedra. Its lowest layers are held at the bulk's places, and their cut bonds are capped with H. Its top was annealed with the learned potential PET-MAD-S 1.6, and r²SCAN+rVV10 then chose among several forms. For this record DFT relaxed all but the 40 held atoms of the slab's 115 (ZrSi₃₁H₁₇O₆₃F₃), in a periodic cell of 12.86 by 12.86 Å at 99° (1.63 nm²) that is 25 Å high. The cell's sides and the held atoms' places were set beforehand, with our DFT code, another plane-wave PAW code.", "dft": "Plane-wave PAW DFT in VASP 6.6.1, with a cutoff of 500 eV, the Γ point alone, Gaussian smearing of 0.01 eV and a dipole correction. Each gas is one molecule in a box, at the same cutoff. The PAW datasets are VASP's Cl_h, F_GW_new, H_GW, O_GW_new, Si and Zr_sv_GW, whose projectors are applied in real space on slabs. Structures were converged on r²SCAN+rVV10's own forces, to 0.03 eV/Å unless a doubt says otherwise, by our optimiser, in which a learned potential only chooses the next point. Each energy is then a single point from a fresh start, with its total moment held at a whole number. Where a closed shell on a slab had orbitals that polarise easily, or a narrow gap, a start with opposed moments was tried too, and a triplet if that won, if the gap was narrow or, in r²SCAN+rVV10, if one atom had filled and empty levels close together. A molecule with a small gap was tried at other total moments. Other methods began from r²SCAN+rVV10's moments, and on a slab kept an open shell's total. The lowest state is given, and that search can miss a lower one. The values in HSE06-D3(BJ), rev-vdW-DF2 and RPBE are such single points on r²SCAN+rVV10's structures, and not those methods' own minima or saddles. RPBE has no dispersion term, so can put a state that dispersion binds, as it does a large adsorbed molecule, far too high. Short launches in RPBE start each run, seed its spins, and print the charges of r²SCAN+rVV10's orbitals, which they then hold still. Their energies and forces, of which VASP can warn, aren't used. HSE06's exact exchange is on VASP's coarser grid (PRECFOCK = Fast), which by an estimate puts about 1% of such cases off by 0.02 to 0.05 eV, or over 10% of a small value.", "search": "Paths were searched with the potential PET-MAD (PET-MAD-S 1.6, learned from r²SCAN without spin), with D3(BJ) added. From 1 choice of reacting atoms it relaxed 154 poses with the bonds half made, tried to climb from 4 of them to saddles, and drove the bonds from 16 other starts, and found 11 paths, repeats included. 5 of the lowest paths were then tried in DFT. The record gives one that runs downhill from the gas if there is one, and otherwise the lowest, preferring those without side reactions. Each saddle has a negative curvature in DFT, and was followed down on both sides. A lower path, or another reaction altogether, may exist. Any barrier between the gas and the path's start wasn't searched for in DFT. Beside those counts, a second search from 23 new starts, with another learned potential, offered DFT two further paths. The lowest product was also sought by a second search, from new starts. Adsorbed forms were then sought again, by 266 relaxations on PET-MAD, this time also keeping those in which a proton passes to a base. DFT relaxed 1 of the new forms, which gave the adsorbed complex. That further search for adsorbed forms also began on O atoms within 5.8 Å of the reacting atom, as it did in only a few like steps.", "clusters": "A value “on a cluster” is the slab's in HSE06-D3(BJ), plus the named method's less HSE06-D3(BJ)'s on H14ClF3O5Si4Zr, which is cut from each structure around the reacting atoms, with H on its 10 cut bonds. A gas is its own cluster. Those runs are PySCF's, all-electron and scalar-relativistic (X2C), with density fitting and no counterpoise correction. The functionals are in x2c-TZVPPall with added diffuse functions, and the VV10 and rVV10 terms are evaluated on densities that were converged without them. Whatever the cluster leaves out, such as most of a molecule's binding by dispersion, stays the hybrid's. As a test of the cut, the change from r²SCAN+rVV10 to HSE06-D3(BJ) in the reaction energy differs by 0.13 eV between cluster and slab, or 11% of that value. In six steps of deposition, ωB97M-V's values on a cluster lay a mean 0.07 eV (6%) from its values on the whole slab in our DFT code, mostly binding more, and 0.19 eV (25%) for one adsorption.", "zero_point_terms": "They are harmonic, from the vibrations of 14 atoms at and around the reacting bonds, with all the others held. DFT's are from central differences of 0.03 Å, which soften the turning of an X–H, so that a free H₂'s or HF's reads up to about 200i cm⁻¹. "}, "known_errors": ["Where 17 saddles from the same search were set against experiments, mostly for small molecules on silicon and metals, r²SCAN+rVV10's energy from the gas was off by 0.38 eV on average (70% of their mean size), and too low in 16. Against seven measured activation energies of eliminations from silanes, halodisilanes and germanes in the gas, r²SCAN+rVV10 with zero-point terms was off by 0.18 eV on average (8%), and missed our mark on the changes between like reactions (0.28 eV off, or about 100% of their mean size). On those molecules ωB97M-V (7%) and CCSD(T) (5%) met our marks. The highest step of one atom's removal didn't predict the measured activation energies of eight whole etches of Si and SiO₂, and missed our mark. Three of those, all by halogens or their atoms, had a stage for which no path to a stable product was found, and the other five were off by 0.8 eV on average (about 80%). These checks, and any counts of repeated searches, are from calculations in our DFT code, another code. The quickest 26 of 28 steps that were searched afresh in both codes had the same sort of outcome, though in one a search found only a part of the path. Their r²SCAN+rVV10 barriers and other energies differed by a mean 0.018 eV (under 2%), and by at most 0.05 eV but for two reaction energies (0.13 and 0.28 eV), whose searches probably found different products. The other 2 weren't compared.", "In a random 44 steps with a whole barrier, a harder search from another seed moved that by a mean 0.04 eV (3%), and lowered no highest saddle by over 0.05 eV, but in two it found only a barrier 0.3 or 0.5 eV (5 or 48%) higher. Of eight with a partial or stray path, it lowered one by 1.05 eV (75% of those barriers' mean). Of 11 with no barrier, it gave a saddle in one. ", "Energies are electronic ones, extrapolated to no smearing, with no zero-point, thermal or entropy terms and no spin–orbit coupling. They hold for this slab and coverage, and the slab's size wasn't varied for this case.", "A lower adsorbed form may still lie nearby. ", "A surface that earlier steps prepared may not be in its lowest form. "], "reacting_bonds": {"mechanism_searched": "The reacting Zr atom gains Cl, and the O atom from which it parts gains H.", "site_and_mechanism": "directly", "bonds_to_form": ["Zr81–Cl116", "O85–H117"], "bonds_to_break": ["Cl116–H117", "Zr81–O85"], "bonds_free_to_break_or_stay": ["Zr81–O78", "Zr81–O57"]}, "outcome": "Two saddles were found on the path. The step's largest rise is from the adsorbed complex to the products apart. From the lowest adsorbed product found, which lies off the path, the desorption needs 1.72 eV in r²SCAN+rVV10, which is more than any rise on the path.", "values": [{"quantity": "barrier", "definition": "The energy of saddle 2 less that of the adsorbed complex. It's the path's largest rise from a minimum to a later saddle. The path itself starts 0.06 eV above the latter, and no barrier between those two was calculated.", "eV": {"r²SCAN+rVV10": 0.39, "HSE06-D3(BJ)": 0.55, "rev-vdW-DF2": 0.57, "RPBE": 0.93, "ωB97M-V on a cluster": null}, "agreement": "The slab's 3 methods with dispersion span 0.18 eV, or 46% of r²SCAN+rVV10's value.", "zero_point_term_to_add_eV": {"r²SCAN+rVV10": 0.07}}, {"quantity": "saddle's energy from the gas", "definition": "The energy of saddle 2 less that of the reactants apart. It's negative where the saddle lies below the gas's level. Each method takes its own largest such value, among the sound states that it calculated, so in ωB97M-V on a cluster it's from the reactants apart to saddle 1.", "eV": {"r²SCAN+rVV10": -0.05, "HSE06-D3(BJ)": 0.12, "rev-vdW-DF2": 0.16, "RPBE": 0.85, "ωB97M-V on a cluster": 0.09}, "agreement": "The slab's 3 methods with dispersion disagree on the sign, and span 0.21 eV. RPBE, without dispersion, has the opposite sign to r²SCAN+rVV10. ωB97M-V on a cluster has the opposite sign to r²SCAN+rVV10.", "zero_point_term_to_add_eV": {"r²SCAN+rVV10": 0.13}}, {"quantity": "reverse barrier", "definition": "The energy of saddle 2 less that of the path's end. It's the largest such rise on the way back from the path's end. Each method takes its own largest such value, among the sound states that it calculated, so in ωB97M-V on a cluster it's from the path's end to saddle 1.", "eV": {"r²SCAN+rVV10": 0.33, "HSE06-D3(BJ)": 0.41, "rev-vdW-DF2": 0.44, "RPBE": 0.63, "ωB97M-V on a cluster": 0.36}, "agreement": "The slab's 3 methods with dispersion span 0.11 eV, or 33% of r²SCAN+rVV10's value.", "zero_point_term_to_add_eV": {"r²SCAN+rVV10": 0.0}}, {"quantity": "largest rise", "definition": "Each method's own largest rise from one state to a later one, between the reactants and the products, among the states that it calculated. In r²SCAN+rVV10 it's from the adsorbed complex to the products apart.", "eV": {"r²SCAN+rVV10": 1.54, "HSE06-D3(BJ)": 1.54, "rev-vdW-DF2": 1.32, "RPBE": 0.93, "ωB97M-V on a cluster": null}, "agreement": "The slab's 3 methods with dispersion span 0.22 eV, or 14% of r²SCAN+rVV10's value.", "zero_point_term_to_add_eV": {"r²SCAN+rVV10": 0.04}}, {"quantity": "adsorption energy", "definition": "The energy of the adsorbed complex less that of the reactants apart. It's negative where the gas binds, before it reacts. Only places near the reacting sites were searched.", "eV": {"r²SCAN+rVV10": -0.44, "HSE06-D3(BJ)": -0.43, "rev-vdW-DF2": -0.41, "RPBE": -0.07, "ωB97M-V on a cluster": null}, "agreement": "The slab's 3 methods with dispersion agree on the sign, and span 0.03 eV, or 7% of r²SCAN+rVV10's value. RPBE, without dispersion, has the same sign as r²SCAN+rVV10.", "zero_point_term_to_add_eV": {"r²SCAN+rVV10": 0.05}}, {"quantity": "reaction energy", "definition": "The energy of the products apart less that of the reactants apart. It's negative where the step releases energy. The surface after was relaxed from this path's end, and may not be in its lowest form.", "eV": {"r²SCAN+rVV10": 1.1, "HSE06-D3(BJ)": 1.1, "rev-vdW-DF2": 0.91, "RPBE": 0.09, "ωB97M-V on a cluster": 1.31}, "agreement": "The slab's 3 methods with dispersion agree on the sign, and span 0.19 eV, or 17% of r²SCAN+rVV10's value. RPBE, without dispersion, has the same sign as r²SCAN+rVV10.", "zero_point_term_to_add_eV": {"r²SCAN+rVV10": 0.09}}, {"quantity": "reaction energy to the lowest product found", "definition": "The same equation's energy, to the lowest product of a separate search over sites and conformers, which a learned potential proposed and DFT relaxed. No path to that product was calculated. This case's series take this value. Its route or site: directly. In it O57 is bonded to H113 and Si53; O78 is bonded to H115 and Si54; O85 is bonded to H117 and Si61; H117 is bonded to O85.", "eV": {"r²SCAN+rVV10": 1.0, "HSE06-D3(BJ)": 1.01, "rev-vdW-DF2": 0.82, "RPBE": 0.03}, "agreement": "The slab's 3 methods with dispersion agree on the sign, and span 0.19 eV, or 19% of r²SCAN+rVV10's value."}, {"quantity": "reaction energy before anything leaves", "definition": "The energy of the path's end less that of the reactants apart. In r²SCAN+rVV10 the path's end lies 0.23 eV above the lowest adsorbed product found.", "eV": {"r²SCAN+rVV10": -0.39, "HSE06-D3(BJ)": -0.3, "rev-vdW-DF2": -0.27, "RPBE": 0.23, "ωB97M-V on a cluster": -0.28}, "agreement": "The slab's 3 methods with dispersion agree on the sign, and span 0.12 eV, or 31% of r²SCAN+rVV10's value. RPBE, without dispersion, has the opposite sign to r²SCAN+rVV10.", "zero_point_term_to_add_eV": {"r²SCAN+rVV10": 0.13}}, {"quantity": "desorption energy of what leaves", "definition": "The energy of the products apart less that of the path's end. It includes the surface's relaxation afterwards, and no barrier to it was searched for. In r²SCAN+rVV10 the path's end lies 0.23 eV above the lowest adsorbed product found.", "eV": {"r²SCAN+rVV10": 1.48, "HSE06-D3(BJ)": 1.4, "rev-vdW-DF2": 1.18, "RPBE": -0.14, "ωB97M-V on a cluster": 1.59}, "agreement": "The slab's 3 methods with dispersion agree on the sign, and span 0.30 eV, or 20% of r²SCAN+rVV10's value. RPBE, without dispersion, has the opposite sign to r²SCAN+rVV10.", "zero_point_term_to_add_eV": {"r²SCAN+rVV10": -0.04}}, {"quantity": "reaction energy to the lowest adsorbed product found", "definition": "The energy of a lower form of the path's end less that of the reactants apart. DFT had met it in this case's searches, and relaxed it again, but no path to it is given. The atoms that are to leave lie up to 3.3 Å from their places at the path's end, and the others up to 1.3 Å. No bond's length differs by over 15%.", "eV": {"r²SCAN+rVV10": -0.62, "HSE06-D3(BJ)": -0.55, "rev-vdW-DF2": -0.51, "RPBE": -0.04}, "agreement": "The slab's 3 methods with dispersion agree on the sign, and span 0.11 eV, or 18% of r²SCAN+rVV10's value. RPBE, without dispersion, has the same sign as r²SCAN+rVV10.", "zero_point_term_to_add_eV": {"r²SCAN+rVV10": 0.13}}, {"quantity": "desorption energy from the lowest adsorbed product found", "definition": "The energy of the products apart less that of this adsorbed product. It includes the surface's relaxation afterwards, and no barrier to it was searched for. It ends at the path's own surface after the step.", "eV": {"r²SCAN+rVV10": 1.72, "HSE06-D3(BJ)": 1.65, "rev-vdW-DF2": 1.43, "RPBE": 0.13}, "agreement": "The slab's 3 methods with dispersion agree on the sign, and span 0.29 eV, or 17% of r²SCAN+rVV10's value. RPBE, without dispersion, has the same sign as r²SCAN+rVV10.", "zero_point_term_to_add_eV": {"r²SCAN+rVV10": -0.04}}], "rate_constants": {"about": "log₁₀ of rates in s⁻¹ over one saddle at one site, by harmonic transition-state theory. Each takes its method's energies, and r²SCAN+rVV10's quantum vibrations of the atoms that the zero-point terms cover, with those under 50 cm⁻¹ raised to that. The spread is that of the methods with dispersion. It isn't the whole error, since tunnelling, other paths, anharmonic motion and the other atoms' entropy are left out. None is given where a barrier is too low for the theory, or from a molecule that the method binds by under 3kT. They haven't been checked against measurements, and aren't rates of growth or etching.", "tables": [{"of": "From the gas over saddle 2. It's for a free site and an ideal gas at 1 Torr, and holds while adsorbed molecules mostly desorb again. None is given where they would mostly fill the site. The products lie above this saddle, so the whole step can be far slower.", "rates": [{"celsius": 25, "log10_per_second": {"r²SCAN+rVV10": 1.0, "HSE06-D3(BJ)": -1.9, "rev-vdW-DF2": -2.7, "RPBE": -14.3, "ωB97M-V on a cluster": -1.1}, "spread_in_decades": 3.7}, {"celsius": 250, "log10_per_second": {"r²SCAN+rVV10": 1.4, "HSE06-D3(BJ)": -0.2, "rev-vdW-DF2": -0.7, "RPBE": -7.3, "ωB97M-V on a cluster": 0.2}, "spread_in_decades": 2.1}, {"celsius": 600, "log10_per_second": {"r²SCAN+rVV10": 1.7, "HSE06-D3(BJ)": 0.7, "rev-vdW-DF2": 0.5, "RPBE": -3.5, "ωB97M-V on a cluster": 1.0}, "spread_in_decades": 1.2}]}, {"of": "From the adsorbed complex over saddle 2. The molecule can desorb instead, so this doesn't rank gases by how readily they react. The products lie above this saddle, so the whole step can be far slower.", "rates": [{"celsius": 25, "log10_per_second": {"r²SCAN+rVV10": 4.1, "HSE06-D3(BJ)": 1.4, "rev-vdW-DF2": 1.1, "RPBE": null}, "spread_in_decades": 3.0}, {"celsius": 250, "log10_per_second": {"r²SCAN+rVV10": 7.5, "HSE06-D3(BJ)": 5.9, "rev-vdW-DF2": 5.7, "RPBE": null}, "spread_in_decades": 1.8}, {"celsius": 600, "log10_per_second": {"r²SCAN+rVV10": 9.2, "HSE06-D3(BJ)": 8.3, "rev-vdW-DF2": 8.2, "RPBE": null}, "spread_in_decades": 1.0}]}, {"of": "Backwards from the path's end over saddle 2. The molecule can desorb instead, so this doesn't rank gases by how readily they react.", "rates": [{"celsius": 25, "log10_per_second": {"r²SCAN+rVV10": 6.7, "HSE06-D3(BJ)": 5.3, "rev-vdW-DF2": 5.0, "RPBE": null, "ωB97M-V on a cluster": 6.4}, "spread_in_decades": 1.7}, {"celsius": 250, "log10_per_second": {"r²SCAN+rVV10": 9.1, "HSE06-D3(BJ)": 8.4, "rev-vdW-DF2": 8.2, "RPBE": null, "ωB97M-V on a cluster": 9.0}, "spread_in_decades": 0.9}, {"celsius": 600, "log10_per_second": {"r²SCAN+rVV10": 10.5, "HSE06-D3(BJ)": 10.0, "rev-vdW-DF2": 9.9, "RPBE": null, "ωB97M-V on a cluster": 10.4}, "spread_in_decades": 0.6}]}]}, "notes": ["ωB97M-V on a cluster gave no energy for the adsorbed complex. That calculation wasn't run."], "states": {"about": "All of these are r²SCAN+rVV10's, unless a key names another method. An atom's number is its place in the cell, and a bonded neighbour is any atom within about 1.3 times the sum of the covalent radii, which at a saddle can be a mere contact. Energies count from the surface before the step, with any arriving gas far away. An imaginary wavenumber is from DFT's curvature along a direction that the optimiser's model gave, so its size is roughly a lower limit. Stiff vibrations are the harmonic ones above 1300 cm⁻¹, of the atoms around the reacting bonds alone. A slab's gap and edges are those of the whole thin slab at its k-points, surface states and underside included, so they aren't the material's own. Where a molecule has no bound empty level, its LUMO is a state of its box. The dipole is the whole cell's, and is positive where its positive end is on top. Bader's charges are from VASP's smooth valence density, in basins that critic2 found, and in tests lay up to 0.23 e from those of our DFT code (about 6% of Si's, and 10% of H's). ", "in_order": [{"state": "the surface before the step", "is": "a minimum", "lengths_Å": {"Zr81–O85": 2.0, "Zr81–O78": 2.4, "Zr81–O57": 2.39}, "stiff_vibrations_per_cm": [3644, 3645], "bonded_neighbours_Å": {"O57": "H113 0.97, Si53 1.67, Zr81 2.39", "O78": "H115 0.97, Si54 1.66, Zr81 2.40", "Zr81": "F111 1.90, F114 1.92, F112 2.01, O85 2.00, O57 2.39, O78 2.40", "O85": "Si61 1.60, Zr81 2.00"}, "bader_charges_e": {"O57": -1.47, "O78": -1.5, "Zr81": 2.77, "O85": -1.48}, "gap_eV": {"r²SCAN+rVV10": 6.35, "HSE06-D3(BJ)": 7.63}, "band_edges_from_the_vacuum_eV": {"r²SCAN+rVV10": {"highest_filled": -8.51, "lowest_empty": -2.16}, "HSE06-D3(BJ)": {"highest_filled": -9.45, "lowest_empty": -1.83}}, "dipole_e_Å": -0.6, "angles_deg": {"Zr81–O85–Si61": 158}}, {"state": "the arriving gas", "is": "a molecule of HCl", "lengths_Å": {"Cl116–H117": 1.28}, "stiff_vibrations_per_cm": [2979], "bonded_neighbours_Å": {"Cl116": "H117 1.28", "H117": "Cl116 1.28"}, "bader_charges_e": {"Cl116": -0.3, "H117": 0.3}, "homo_lumo_gap_eV": {"r²SCAN+rVV10": 7.79, "HSE06-D3(BJ)": 8.3}}, {"state": "the adsorbed complex", "is": "a minimum off the path, the lowest that was found with the gas whole, which may lie at another site", "energy_eV": -0.44, "lengths_Å": {"Cl116–H117": 1.33, "H117–O98": 1.64, "Cl116–H108": 2.35}, "stiff_vibrations_per_cm": [2224, 3641, 3665], "bonded_neighbours_Å": {"O98": "H102 0.98, Si74 1.64", "H108": "O105 0.97", "Cl116": "H117 1.33", "H117": "Cl116 1.33"}, "bader_charges_e": {"O98": -1.48, "H108": 0.69, "Cl116": -0.44, "H117": 0.43, "sum over the atoms from the gas": -0.01}, "gap_eV": {"r²SCAN+rVV10": 6.42, "HSE06-D3(BJ)": 7.65}, "dipole_e_Å": -0.69}, {"state": "the path's start", "is": "a minimum", "energy_eV": -0.38, "lengths_Å": {"Zr81–Cl116": 3.18, "O85–H117": 3.17, "Cl116–H117": 1.31, "Zr81–O85": 2.02, "Zr81–O78": 2.33, "Zr81–O57": 2.45}, "stiff_vibrations_per_cm": [2580, 3610, 3621], "bonded_neighbours_Å": {"O57": "H113 0.97, Si53 1.67, Zr81 2.45", "O78": "H115 0.97, Si54 1.66, Zr81 2.33", "Zr81": "F111 1.89, F112 1.97, F114 1.99, O85 2.02, O78 2.33, O57 2.45, Cl116 3.18", "O85": "Si61 1.59, Zr81 2.02", "Cl116": "H117 1.31, Zr81 3.18", "H117": "Cl116 1.31"}, "bader_charges_e": {"O57": -1.45, "O78": -1.51, "Zr81": 2.78, "O85": -1.5, "Cl116": -0.39, "H117": 0.4, "sum over the atoms from the gas": 0.01}, "gap_eV": {"r²SCAN+rVV10": 6.39, "HSE06-D3(BJ)": 7.59}, "dipole_e_Å": -0.68}, {"state": "saddle 1", "is": "a saddle", "energy_eV": -0.13, "lengths_Å": {"Zr81–Cl116": 2.86, "O85–H117": 1.41, "Cl116–H117": 1.41, "Zr81–O85": 2.15, "Zr81–O78": 2.32, "Zr81–O57": 2.37}, "angles_deg": {"H117–Cl116–Zr81": 59, "O85–Zr81–Cl116": 64, "O78–Zr81–Cl116": 79, "O57–Zr81–Cl116": 136, "Cl116–H117–O85": 151, "Zr81–O85–H117": 84}, "imaginary_wavenumber_per_cm": 246, "stiff_vibrations_per_cm": [1555, 3607, 3628], "bonded_neighbours_Å": {"O57": "H113 0.97, Si53 1.68, Zr81 2.37", "O78": "H115 0.97, Si54 1.66, Zr81 2.32", "Zr81": "F111 1.89, F112 1.96, F114 1.97, O85 2.15, O78 2.32, O57 2.37, Cl116 2.86", "O85": "Si61 1.61, Zr81 2.15", "Cl116": "H117 1.41, Zr81 2.86", "H117": "Cl116 1.41"}, "bader_charges_e": {"O57": -1.46, "O78": -1.5, "Zr81": 2.77, "O85": -1.48, "Cl116": -0.51, "H117": 0.47}, "gap_eV": {"r²SCAN+rVV10": 5.94, "HSE06-D3(BJ)": 7.09}, "dipole_e_Å": -0.74}, {"state": "intermediate 1", "is": "a minimum", "energy_eV": -0.37, "lengths_Å": {"Zr81–Cl116": 2.64, "O85–H117": 1.0, "Cl116–H117": 1.99, "Zr81–O85": 2.32, "Zr81–O78": 2.31, "Zr81–O57": 2.38}}, {"state": "saddle 2", "is": "a saddle", "energy_eV": -0.05, "lengths_Å": {"Zr81–Cl116": 2.59, "O85–H117": 0.97, "Cl116–H117": 2.34, "Zr81–O85": 2.86, "Zr81–O78": 2.29, "Zr81–O57": 2.61}, "angles_deg": {"H117–Cl116–Zr81": 72, "O85–Zr81–Cl116": 67, "O78–Zr81–Cl116": 72, "O57–Zr81–Cl116": 125, "Cl116–H117–O85": 126, "Zr81–O85–H117": 84}, "stiff_vibrations_per_cm": [3457, 3618, 3706], "bonded_neighbours_Å": {"O57": "H113 0.97, Si53 1.66, Zr81 2.61", "O78": "H115 0.98, Si54 1.66, Zr81 2.29", "Zr81": "F111 1.89, F114 1.91, F112 1.96, O78 2.29, O57 2.61, Cl116 2.59", "O85": "H117 0.97, Si61 1.63", "Cl116": "Zr81 2.59", "H117": "O85 0.97"}, "bader_charges_e": {"O57": -1.46, "O78": -1.5, "Zr81": 2.74, "O85": -1.48, "Cl116": -0.71, "H117": 0.67}, "gap_eV": {"r²SCAN+rVV10": 5.4, "HSE06-D3(BJ)": 6.49}, "dipole_e_Å": -0.69}, {"state": "the path's end", "is": "a minimum", "energy_eV": -0.39, "lengths_Å": {"Zr81–Cl116": 2.45, "O85–H117": 0.97, "Cl116–H117": 3.91, "Zr81–O85": 3.56, "Zr81–O78": 2.34, "Zr81–O57": 3.73}, "stiff_vibrations_per_cm": [3067, 3571, 3716], "bonded_neighbours_Å": {"O57": "H113 0.97, Si53 1.62", "O78": "H115 1.00, Si54 1.67, Zr81 2.34", "Zr81": "F114 1.90, F111 1.93, F112 1.96, O78 2.34, O98 2.36, Cl116 2.45", "O85": "H117 0.97, Si61 1.63", "Cl116": "Zr81 2.45", "H117": "O85 0.97"}, "bader_charges_e": {"O57": -1.46, "O78": -1.52, "Zr81": 2.74, "O85": -1.49, "Cl116": -0.68, "H117": 0.7}, "gap_eV": {"r²SCAN+rVV10": 5.39, "HSE06-D3(BJ)": 6.44}, "dipole_e_Å": -0.59, "other_bonds_since_the_reactants": "Zr81–O98 formed"}, {"state": "the surface after the step", "is": "a minimum", "lengths_Å": {"O85–H117": 0.98}, "stiff_vibrations_per_cm": [3474, 3546, 3757], "bonded_neighbours_Å": {"O57": "H113 0.97, Si53 1.64", "O78": "H115 0.97, Si54 1.61", "O85": "H117 0.98, Si61 1.62", "H117": "O85 0.98"}, "bader_charges_e": {"O57": -1.47, "O78": -1.53, "O85": -1.49, "H117": 0.69}, "gap_eV": {"r²SCAN+rVV10": 6.57, "HSE06-D3(BJ)": 7.64}, "band_edges_from_the_vacuum_eV": {"r²SCAN+rVV10": {"highest_filled": -8.14, "lowest_empty": -1.57}, "HSE06-D3(BJ)": {"highest_filled": -9.08, "lowest_empty": -1.45}}, "dipole_e_Å": -0.15}, {"state": "the leaving gas", "is": "a molecule of ZrClF₃", "lengths_Å": {"Zr81–Cl116": 2.35}, "bonded_neighbours_Å": {"Zr81": "F112 1.89, F114 1.89, F111 1.89, Cl116 2.35", "Cl116": "Zr81 2.35"}, "bader_charges_e": {"Zr81": 2.65, "Cl116": -0.63}, "homo_lumo_gap_eV": {"r²SCAN+rVV10": 6.39, "HSE06-D3(BJ)": 7.39}}]}, "structures": {"about": "Positions in Å of the reacting groups and the atoms that hold them, with the vacuum along +z. The minima and saddles are r²SCAN+rVV10's. The slab is periodic in its plane, so two bonded atoms may be printed a cell apart.", "the path's start": "Si53 6.35 10.01 11.33; Si54 2.59 13.26 11.32; O57 5.43 11.38 11.60; Si61 7.45 14.12 11.83; O78 3.87 13.62 12.31; Zr81 5.10 12.34 13.82; O85 6.44 13.56 12.92; O98 1.15 11.03 14.06; F111 6.16 12.21 15.38; F112 4.77 10.40 13.84; H113 5.66 12.09 10.97; F114 3.31 12.62 14.65; H115 4.40 14.41 12.10; Cl116 4.81 15.16 15.26; H117 5.68 16.01 14.79", "saddle 1": "Si53 6.36 9.98 11.34; Si54 2.58 13.23 11.33; O57 5.47 11.37 11.63; Si61 7.47 14.15 11.84; O78 3.87 13.55 12.33; Zr81 5.04 12.20 13.81; O85 6.46 13.57 12.95; O98 1.09 11.00 14.03; F111 6.31 11.78 15.15; F112 4.52 10.31 13.73; H113 5.70 12.08 11.01; F114 3.29 12.45 14.69; H115 4.36 14.38 12.17; Cl116 5.24 14.74 15.10; H117 6.09 14.41 14.03", "saddle 2": "Si53 6.26 10.00 11.31; Si54 2.42 13.20 11.22; O57 5.26 11.28 11.66; Si61 7.40 14.24 11.83; O78 3.56 13.21 12.42; Zr81 4.43 11.87 14.07; O85 6.27 13.69 12.87; O98 1.74 11.38 13.71; F111 6.18 11.62 14.71; F112 4.18 9.96 13.65; H113 5.47 12.09 11.17; F114 3.49 11.44 15.68; H115 3.82 14.07 12.81; Cl116 4.23 14.27 15.01; H117 6.17 14.17 13.71", "the path's end": "Si53 6.18 10.05 11.23; Si54 2.48 13.19 11.31; O57 5.20 11.34 11.26; Si61 7.33 14.28 11.82; O78 3.54 13.11 12.60; Zr81 3.69 11.93 14.61; O85 6.12 13.76 12.78; O98 1.53 11.34 13.87; F111 5.58 12.27 14.84; F112 4.14 10.31 13.60; H113 5.57 12.09 10.76; F114 3.05 10.89 16.08; H115 4.48 13.44 12.49; Cl116 3.11 14.03 15.74; H117 6.30 13.26 13.60"}, "run_times": ["search for the lowest product with the learned potential PET-MAD and D3(BJ), 5 runs (113 to 117 atoms): 355 to 503 s each on 16 vCPUs (AMD EPYC).", "relaxations with the learned potential PET-MAD and D3(BJ) (115 atoms): 560 s on 8 vCPUs (AMD EPYC).", "search for the step's paths with the learned potential PET-MAD and D3(BJ) (117 atoms): 3,335 s on 16 vCPUs (AMD EPYC).", "starts for a second search with the learned potential PET-MAD and D3(BJ) (117 atoms): 439 s on 8 vCPUs (AMD EPYC).", "searches for saddles and their ends with a learned potential, and not DFT (117 atoms): 55 s on one shared H100.", "single points on a second search's paths with the learned potential PET-MAD and D3(BJ) (117 atoms): 475 s on 4 vCPUs (AMD EPYC).", "first guesses at the step's saddles with the learned potential PET-MAD and D3(BJ) (117 atoms): 417 s on 16 vCPUs (AMD EPYC).", "relaxations with a learned potential, and not DFT (112 atoms): 24 s on one shared H100.", "checks of the proposed structures with the learned potential PET-MAD and D3(BJ) (117 atoms): 39 s on 8 vCPUs (Intel Xeon).", "search for adsorbed complexes with the learned potential PET-MAD and D3(BJ), 2 runs (117 atoms): 655 to 850 s each on 16 vCPUs (AMD EPYC).", "single points of a molecule or a capped cluster in HSE06-D3(BJ), ωB97M-V, r²SCAN+rVV10, in a triple-zeta basis, in PySCF, 5 runs (26 to 28 atoms): 351 to 489 s each on 16 vCPUs (Intel Xeon).", "single points of a molecule or a capped cluster in HSE06-D3(BJ), ωB97M-V, r²SCAN+rVV10, in a triple-zeta basis, in PySCF, 3 runs (2 to 23 atoms): 6 to 210 s each on 8 vCPUs (AMD EPYC, Intel Xeon)."]}